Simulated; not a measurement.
{"series": "The size of Mn on a site of Co in metals", "what_changes": "the host", "about": "These values are gathered from the members' own records, and the series may have further members that aren't given here. A pair of members is compared in the methods that have both. The methods disagree on it if two put it in opposite orders, each by more than any stated margin, and it's otherwise too close to tell if one is within that margin. Signs are counted likewise. A percentage is null where the mean size is within the margin. Agreement between methods doesn't show that they're right.", "quantities": [{"quantity": "the relaxation volume, in Å³", "methods_and_checks": ["Plane-wave PAW DFT, from supercells' stresses, with each method on its own lattice. On about 4×4×4 k-points the main method (PBEsol, or RPBE in Fe, Co and Ni) missed 63 measured volumes of solutes and vacancies in elemental metals by just over 25% of their mean size on average, with every clear sign right, which narrowly fails a mark that was set beforehand. It was worst in iron and for both vacancies that were checked, whose contractions came out about twice the measured ones. No compound was checked. The series' departures from straight lines depend on the k-mesh, and are unsure."], "members": [{"member": "B20 CoSi", "PBEsol": 1.6, "r²SCAN": 2.5, "RPBE": 2.0}, {"member": "fluorite-type CoSi2", "PBEsol": 3.2, "r²SCAN": 4.6, "RPBE": 3.9}], "agreement": {"margin": 0.7, "all methods": {"on_each_member's_sign": {"agree": 2, "disagree": 0}, "on_each_pair's_order": {"agree": 1, "disagree": 0}}, "r²SCAN against PBEsol": {"on_each_member's_sign": {"agree": 2, "disagree": 0}, "on_each_pair's_order": {"agree": 1, "disagree": 0}, "mean_difference": 1.15, "mean_absolute_difference_as_percent_of_the_mean_size": 47.9, "mean_absolute_difference_in_changes_between_members_as_percent_of_their_mean_size": 31.2}, "RPBE against PBEsol": {"on_each_member's_sign": {"agree": 2, "disagree": 0}, "on_each_pair's_order": {"agree": 1, "disagree": 0}, "mean_difference": 0.55, "mean_absolute_difference_as_percent_of_the_mean_size": 22.9, "mean_absolute_difference_in_changes_between_members_as_percent_of_their_mean_size": 18.7}}}]}